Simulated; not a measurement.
{"formula": "Ga2O3", "space_group": "R3m", "property": "elastic stiffness", "method": {"name": "r²SCAN, from the stresses under strains of about 1% with the atoms relaxed, at 0 K", "program": "dft", "known_error": "In our tests of r²SCAN on semiconductors and insulators without moments, the bulk modulus was typically 6% from the measured one (167 crystals), and the shear modulus 4%, mostly too high (57)."}, "notes": ["The constants are the independent ones, in Voigt's notation, with x along a and y in the plane of a and b.", "The first three moduli are a polycrystal's, as Hill's means of Reuss's and Voigt's bounds, and they give the sound speeds and the Debye temperature. The hydrostatic bulk modulus is a single crystal's, in the limit of zero pressure. The minimum conductivity is Cahill's estimate of what vibrations alone would carry in the same solid fully disordered, at high temperature, and isn't the crystal's.", "An elastically stable crystal can still have unstable vibrations.", "The remaining notes are on the crystal's structure and ground state.", "The gap in r²SCAN is typically 20 to 30% too narrow, by our tests."], "caution": "The crystal's structure or ground state is in some doubt; see the notes after the results.", "structure": {"cell": {"a": 3.141, "c": 17.895}, "sites": [["Ga", "3a", 0, 0, 0], ["Ga", "3a", 0, 0, 0.5002], ["O", "3a", 0, 0, 0.1117], ["O", "3a", 0, 0, 0.6648], ["O", "3a", 0, 0, 0.8861]], "relaxed_in": "r²SCAN", "starting_structure": "a calculated one from the Alexandria database"}, "values": {"bulk_modulus_GPa": 215, "shear_modulus_GPa": 82.0, "young_modulus_GPa": 218, "poisson_ratio": 0.33, "elastically_stable": true, "elastic_constants_GPa": {"C11": 348, "C12": 233, "C13": 110, "C33": 351, "C44": 95.1, "C14": 18.2}, "density_g_per_cm3": 6.11, "hydrostatic_bulk_modulus_GPa": 213, "bulk_modulus_bounds_GPa": [213, 217], "shear_modulus_bounds_GPa": [74.9, 89.2], "universal_anisotropy_index": 0.97, "bulk_over_shear_modulus": 2.62, "young_moduli_along_x_y_z_GPa": [178, 178, 310], "linear_compressibilities_along_x_y_z_per_TPa": [1.34, 1.34, 2.01], "longitudinal_sound_speed_km_per_s": 7.29, "transverse_sound_speed_km_per_s": 3.66, "mean_sound_speed_km_per_s": 4.11, "debye_temperature_K": 564, "minimum_lattice_thermal_conductivity_W_per_m_K": 1.7}, "measured": ["Measured on Ga2O3 (C2/m): Debye temperature 562 K (single crystal, from elastic constants measured by resonant ultrasound spectroscopy).", "Measured on Ga2O3 (C2/m): Debye temperature 738 K.", "Measured on Ga2O3 (C2/m): Poisson's ratio 0.31 (single crystal, resonant ultrasound spectroscopy).", "Measured on Ga2O3 (β, C2/m): Poisson's ratio 0.295 (Voigt average from measured single-crystal stiffnesses).", "Measured on Ga2O3 (β, C2/m): Young's modulus 228 GPa (298 K, Voigt average of measured single-crystal stiffnesses).", "Measured on Ga2O3 (β, C2/m): Young's modulus 261 GPa (single crystal, thin suspended crystal, nanomechanical resonator).", "Measured on Ga2O3 (β, C2/m): Young's modulus 261 GPa (single crystal, nanomechanical resonators).", "Measured on Ga2O3 (β, C2/m): bulk modulus 202 GPa.", "Measured on Ga2O3 (α, R-3c): density 6.44 g/cm³ (X-ray density).", "Measured on Ga2O3 (α, R-3c): density 6480 kg/m³.", "Measured on Ga2O3 (α, corundum, R-3c): density 6.4666 g/cm³.", "Measured on Ga2O3 (β, C2/m): shear modulus 88 GPa (298 K, Voigt average of measured single-crystal stiffnesses).", "Measured on Ga2O3 (β, C2/m): shear modulus 88 GPa (Voigt average from measured single-crystal stiffnesses).", "Measured on Ga2O3 (C2/m): shear modulus 79.9 GPa (single crystal, resonant ultrasound spectroscopy)."], "ground_state": {"method": "r²SCAN", "program": "dft", "energy_above_hull_meV_per_atom": 87, "magnetic_order": "none"}, "notes_on_the_results": {"notes": ["The remaining notes are on the crystal's structure and ground state.", "The crystal lies 87 meV per atom above another structure of this formula, a measured one (COD 2004987) in space group C2/m."]}, "run_times": {"this_property": ["r²SCAN relaxation in a fixed cell for the elastic constants, 4 runs (5 atoms, 432 k-points): from 20 s (4 steps) to 26 s (5 steps) on 4 vCPUs (Intel Xeon), summing to 89 s."]}}